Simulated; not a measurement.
{"material": "amorphous Zr₅₂Y₄₈ oxide", "nominal_atomic_percent": {"O": 63.77, "Y": 17.39, "Zr": 18.84}, "how_its_cells_were_made": "The learned potential PET-MAD-S 1.6 cooled 6 melts of about 102 atoms (starting temperature 4000 to 4400 K) at 93 to 290 K/ps, with its pressure corrected to DFT's, to 45% of their starting temperature, and then to 300 K in a few ps. VASP, in r²SCAN+rVV10 without spin, then relaxed each glass's atoms and volume at 0 K. Springs kept the hot anions from pairing. So fast a quench leaves more disorder than a real glass has, and the composition may really crystallise or unmix.", "remarks": ["Some of these results are doubtful; see the notes after them."], "cells": 5, "density": {"method": "The volume that VASP's r²SCAN+rVV10 gave after the learned potential's quench.", "known_error": "It was 4% from the measured density (root mean square) in 45 oxide glasses and dense films.", "g_per_cm3": 5.26}, "thermal_conductivity": {"method": "Calculated by the harmonic theory of Allen and Feldman, in r²SCAN+rVV10 without spin, by our plane-wave PAW DFT code. That relaxed each cell's atoms again at its volume, to 0.003 eV/Å, and found its force constants by perturbation theory, at 500 eV and Γ. They were interpolated to 4×4×4 wavevectors, with the long-ranged forces of the Born charges. A mode's diffusivity sums its couplings to the others by the heat flux, and we gave that sum's delta function a Gaussian's standard deviation of 1 meV, which is four spacings of the lower half of the modes. The modes have Bose–Einstein statistics, and the structure is frozen at every temperature. Anharmonicity, the long free paths of sound waves, any electrons' heat and a film's interfaces are left out.", "known_error": "It usually reads low, and it failed its check on films. For about 55 bulk oxide glasses at room temperature, it gave a median 0.8 of the measured value, and 0.65 to 1.1 for eight in ten. About a quarter of those were measured as diffusivities, which we multiplied by our own heat capacities. For 19 oxide and nitride films the median was 0.8 too, but that range was 0.5 to 1.6, and it predicted the changes between one laboratory's films no better than assuming none. In–Zn and In–Ga–Zn oxides read 0.45 to 0.75, and no oxide of Hf or Zr could be checked. Other temperatures are nearly unchecked, and the cold values can be much lower still, as Si₃N₄'s was at 100 K.", "numerical_tests": "In tests on three to fourteen oxide cells each, other k-points, a higher cutoff or HSE06 moved the value at 300 K by under 2%. Twice the atoms moved Al₂O₃'s by 2%, and SiO₂'s by −1 ± 8%. VASP's force constants, with our own sum, agreed within 3% in two cells.", "at_300_k_w_per_m_k": 0.977, "its_standard_error_over_the_cells": 0.01, "by_cell_at_300_k_w_per_m_k": {"1": 0.999, "2": 1.0, "3": 0.932, "4": 0.973, "5": 0.978}, "thermal_diffusivity_at_300_k_mm2_per_s": 0.408, "by_temperature_w_per_m_k": {"100 K": 0.495, "150 K": 0.693, "200 K": 0.826, "250 K": 0.916, "300 K": 0.977, "400 K": 1.05, "500 K": 1.09, "600 K": 1.11}}, "minimum_thermal_conductivity": {"method": "Cahill and Pohl's formula, for comparison, with the speeds of sound from Voigt's averages of VASP's r²SCAN+rVV10 elastic constants. For those a learned potential proposed how the ions follow a strain.", "known_error": "For about 75 oxides and nitrides, the value at 300 K was a median 1.0 times the measured one, and 0.7 to 1.6 for eight in ten. Such cells' Young's moduli average about a fifth under the measured ones, so the speeds are probably a tenth low.", "longitudinal_and_transverse_speeds_km_per_s": [5.94, 3.1], "at_300_k_w_per_m_k": 1.0, "at_high_temperature_w_per_m_k": 1.2}, "thermodynamics": {"method": "Our harmonic sums over the same r²SCAN+rVV10 modes of our DFT code, at constant volume.", "known_error": "They weren't checked against measurements. They leave out anharmonicity, expansion, the glass transition and the configurational entropy.", "heat_capacity_j_per_g_k": {"100 K": 0.185, "150 K": 0.287, "200 K": 0.363, "250 K": 0.417, "300 K": 0.455, "400 K": 0.502, "500 K": 0.528, "600 K": 0.543}, "vibrational_entropy_at_300_k_j_per_k_and_mole_of_atoms": 20.1, "zero_point_energy_mev_per_atom": 63.7}, "vibrations": {"method": "Our sums over the same harmonic r²SCAN+rVV10 modes and Allen–Feldman diffusivities of our DFT code, with the cells pooled. A participation ratio is 1 where all atoms share a mode's energy equally.", "known_error": "They weren't checked against measurements. In four cells of various glasses, VASP's wavenumbers agreed within about 5 cm⁻¹ (root mean square). So small a cell describes the lowest band poorly, and overstates a localised mode's participation ratio.", "columns": ["per cent of the modes", "their mean diffusivity in mm²/s", "per cent of the conductivity at 300 K", "their mean participation ratio at Γ", "per cent of the infrared intensity at Γ, by the Born charges of every cell"], "by_wavenumber_per_cm": {"0 to 50": [1.1, 1.203, 4.3, 0.13, 0.1], "50 to 100": [6.0, 0.646, 12.0, 0.29, 1.0], "100 to 150": [9.9, 0.527, 15.9, 0.32, 1.9], "150 to 200": [10.1, 0.494, 14.8, 0.37, 4.6], "200 to 250": [9.5, 0.446, 12.1, 0.43, 8.6], "250 to 300": [9.5, 0.364, 9.4, 0.46, 11.7], "300 to 350": [8.7, 0.308, 6.9, 0.42, 17.0], "350 to 400": [8.7, 0.311, 6.5, 0.39, 17.6], "400 to 450": [8.0, 0.305, 5.5, 0.36, 13.0], "450 to 500": [7.3, 0.284, 4.3, 0.34, 8.9], "500 to 550": [6.0, 0.277, 3.2, 0.32, 6.3], "550 to 600": [4.6, 0.265, 2.1, 0.29, 3.5], "600 to 650": [3.6, 0.259, 1.4, 0.27, 2.2], "650 to 700": [3.3, 0.233, 1.1, 0.21, 1.3], "700 to 750": [2.3, 0.169, 0.5, 0.13, 1.1], "750 to 800": [1.2, 0.104, 0.1, 0.07, 0.8], "800 to 850": [0.1, 0.057, 0.0, 0.03, 0.4], "850 to 900": [0.1, 0.138, 0.0, null, 0.0]}}, "dielectric_response": {"method": "Perturbation theory in r²SCAN+rVV10 by our DFT code, on a shifted 2×2×2 mesh, with the ions' part from the harmonic modes at Γ. One soft mode can dominate that part in a cell, so these are medians over every cell.", "known_error": "These weren't themselves checked against measurements. In 356 oxide cells both constants were a median 2% above those of a method in VASP, whose static constant erred by about 25% against measured oxides. That one was 1.6 to 1.8 times too high for five of nine films with much La or Zr, and only 0.4 to 0.6 of the four highest measured constants, those of Nb₂O₅, SrTa₂O₆, LaLuO₃ and a bismuth borate.", "electronic_dielectric_constant": 4.27, "static_dielectric_constant": 20.6, "mean_born_charges_e": {"O": -2.52, "Y": 3.84, "Zr": 4.95}}, "notes_on_the_results": {"remarks": ["2 of the 6 melts showed Bragg peaks at first, and ended amorphous only when cooled again, faster.", "1 of the 6 melts ended with crystallites or stacked layers, and is left out."]}, "run_times": ["r²SCAN+rVV10 relaxation, perturbation theory with a field and Allen–Feldman sums in our DFT code, 5 runs (102 atoms): 466 to 654 s each on 16 vCPUs (AMD EPYC)."]}